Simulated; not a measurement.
{"formula": "SrYGa", "space_group": "Pnma", "property": "orbital make-up of the electronic states", "method": {"name": "r²SCAN, with Löwdin's projections of the states", "program": "our DFT code", "known_error": "In our tests on 61 crystals, our DFT code and VASP agreed within 0.05 eV on a centre and 1 point on a share nine times in ten, but another choice of orbitals often changes a share by 10 to 60% of itself, and typically moves a centre by 0.1 eV, or by 0.3 for an early metal's d and 0.7 for a metal's p."}, "notes": ["Our DFT code projects the states on free atoms' orbitals, made orthogonal by Löwdin's method, and our own script averages over energy, so counts and shares are approximate.", "A shell's centre is the mean energy of the middle 80% of its filled states, over all its element's atoms, and its marks are the means around their 10% and 90% points. Its count includes its share of the bonds, so a formally empty shell has one too.", "Energies are from the valence-band top, and states are counted down to −17 eV. A shell may have gaps between its marks, so its centre is a mean and needn't be a level. Weight in a distant band can pull a mark far out, and the centre too.", "The shares of the highest filled and the lowest empty state are means over any states that are degenerate with them. Those within 0.3 eV can differ, since a flatter band nearby can outweigh that state.", "The rest of the states lies in shells that aren't named, such as most elements' outer s, or in no orbital, as between the atoms. Most metals' empty p shells aren't projected on, so their neighbours' counts and shares take in part of that weight.", "The empty d shell of Sr is projected on for the shares, and not for the counts.", "The d shells of Sr and Y are wide enough to take in part of the neighbours' states, so their weight in the filled states can be too high.", "The remaining notes are on the crystal's structure and ground state.", "In an intermetallic compound, boride, carbide or silicide of a transition metal, the gap in r²SCAN can be too wide as well as too narrow."], "structure": {"cell": {"a": 8.365, "b": 5.102, "c": 8.621}, "sites": [["Sr", "4c", 0.0231, 0.25, 0.1761], ["Y", "4c", 0.1483, 0.25, 0.5859], ["Ga", "4c", 0.294, 0.25, 0.9035]], "relaxed_in": "r²SCAN", "starting_structure": "a calculated one from the Alexandria database"}, "values": {"filled_shells": {"Y 4d": {"electrons_per_atom": 2.0, "centre_eV": -1.29, "lower_mark_eV": -4.6, "upper_mark_eV": -0.4}, "Ga 4s": {"electrons_per_atom": 1.3, "centre_eV": -5.76, "lower_mark_eV": -6.3, "upper_mark_eV": -4.8}, "Ga 4p": {"electrons_per_atom": 3.2, "centre_eV": -1.08, "lower_mark_eV": -2.3, "upper_mark_eV": -0.3}}, "shares_within_0.3_eV_of_the_valence_band_top_percent": {"Ga 4p": 55, "Y 4d": 25, "Sr 4d": 16, "the rest": 4}, "shares_within_0.3_eV_of_the_conduction_band_bottom_percent": {"Y 4d": 52, "Sr 4d": 29, "Ga 4p": 8, "Ga 4s": 1, "the rest": 10}, "shares_of_the_highest_filled_state_percent": {"Ga 4p": 74, "Y 4d": 19, "Sr 4d": 3, "the rest": 5}, "shares_of_the_lowest_empty_state_percent": {"Y 4d": 38, "Sr 4d": 36, "Ga 4p": 12, "Ga 4s": 2, "the rest": 12}}, "ground_state": {"method": "r²SCAN", "program": "our DFT code", "energy_above_hull_meV_per_atom": 72, "magnetic_order": "none"}, "run_times": {"this_property": ["Our DFT code, r²SCAN single point with density of states, 2 runs (12 atoms, 96 k-points, 539-point k-mesh for the density of states): 33 to 62 s each on 16 vCPUs (Intel Xeon).", "Of these, the runs added for the analysis of the shells (methods run: r²SCAN) used 17 vCPU-minutes.", "Of these, the runs added for the analysis of the band edges (methods run: r²SCAN) used 8.8 vCPU-minutes.", "A calculation may also rest on runs that weren't added for it."]}}